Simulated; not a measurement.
{"formula": "Mn4Pt15Zn", "space_group": "P4/mmm", "property": "relaxed structure and formation energy", "method": {"name": "r²SCAN", "program": "our DFT code", "known_error": "On magnetic metals in our tests, it missed measured formation enthalpies by 0.08 eV per atom and volumes by 2% on average. Its competing phases and elements may have used any of our builds. Put on one zero, their energies agreed within 0.13 meV per atom in nine of ten, but about one magnetic run in fifty ended in another state."}, "notes": ["A learned potential took the relaxation's first steps, and DFT finished it. No distortion of lower symmetry was looked for, except any that an order of spins or orbitals brings, so the crystal may be unstable against one.", "The values with spin–orbit coupling rest on a further run, with no atom moved and the spins started along c. All the others leave it out. In our tests on six compounds, our DFT code and VASP differed by 0.01 eV per atom on average in the coupling's effect on the formation energy.", "The hull is built from a list of measured and predicted phases of these elements, in the same method. Most of those were relaxed by a learned potential and then loosely by DFT, which in a few left the potential's cell as it was.", "In our tests the cohesive energies of 22 transition metals missed by 0.4 eV per atom on average, and a compound carries its elements' errors in proportion.", "The states at the Fermi level are averaged over about 0.1 eV.", "A label such as Mn1 counts that element's sites, in the structure's order.", "The formation energy is relative to antiferromagnetic δ-Mn (lower in r²SCAN than its usual form), fcc Pt and hcp Zn.", "Our list of phases has no other structure of this formula, so none was compared.", "r²SCAN can give a metal moments that are too large, or that the real one lacks, and can choose the wrong order."], "structure": {"cell": {"a": 3.908, "c": 19.509}, "sites": [["Mn", "2g", 0, 0, 0.1989], ["Mn", "2g", 0, 0, 0.3999], ["Pt", "1c", 0.5, 0.5, 0], ["Pt", "2e", 0, 0.5, 0.5], ["Pt", "2h", 0.5, 0.5, 0.1994], ["Pt", "2h", 0.5, 0.5, 0.3998], ["Pt", "4i", 0, 0.5, 0.0994], ["Pt", "4i", 0, 0.5, 0.2996], ["Zn", "1a", 0, 0, 0]], "relaxed_in": "r²SCAN", "before_relaxation": {"source": "a guess, made by putting other elements into another crystal's structure, and relaxing or resizing it with learned potentials", "space_group": "P4/mmm", "cell": {"a": 3.911, "c": 19.519}, "sites": [["Mn", "2g", 0, 0, 0.1984], ["Mn", "2g", 0, 0, 0.3998], ["Pt", "1c", 0.5, 0.5, 0], ["Pt", "2e", 0, 0.5, 0.5], ["Pt", "2h", 0.5, 0.5, 0.1995], ["Pt", "2h", 0.5, 0.5, 0.3997], ["Pt", "4i", 0, 0.5, 0.0993], ["Pt", "4i", 0, 0.5, 0.2994], ["Zn", "1a", 0, 0, 0]]}}, "values": {"formation_energy_eV_per_atom": -0.488, "energy_above_hull_meV_per_atom": 0, "cohesive_energy_eV_per_atom": 5.47, "band_gap_eV": 0.0, "states_at_fermi_level_per_eV_per_atom": 0.75, "unenhanced_sommerfeld_coefficient_mJ_per_K2_per_mol_of_atoms": 1.76, "density_g_per_cm3": 17.9, "volume_Å3_per_atom": 14.9, "magnetic_order": "ferromagnetic", "kind_of_order_is_decided_in_this_method": true, "net_moment_μB_per_formula_unit": 18.11, "formation_energy_with_spin_orbit_eV_per_atom": -0.464, "band_gap_with_spin_orbit_eV": 0.0, "states_at_fermi_level_with_spin_orbit_per_eV_per_atom": 0.78, "dimensions_of_bonding": 3, "is_polar": false, "nearest_neighbours_Å": {"Mn–Pt": 2.75, "Pt–Pt": 2.75, "Pt–Zn": 2.75}, "neighbours": {"Mn1 and Mn2": "12 Pt at 2.75 to 2.77 Å [cuboctahedron]", "Pt1": "8 Pt at 2.75 Å and 4 Zn at 2.76 Å [cuboctahedron]", "Pt2, Pt3, Pt4 and Pt6": "4 Mn at 2.76 to 2.77 Å and 8 Pt at 2.76 Å [cuboctahedron]", "Pt5": "8 Pt (2 at 2.75 and 6 at 2.76 Å), 2 Zn at 2.75 Å and 2 Mn at 2.75 Å [cuboctahedron]", "Zn": "12 Pt (8 at 2.75 and 4 at 2.76 Å) [cuboctahedron]"}, "shortest_distances_of_other_pairs_Å": {"Mn–Zn": 3.88, "Mn–Mn": 3.91, "Zn–Zn": 3.91}, "lowest_mixture_of_other_formulas": [{"formula": "MnPt3", "space_group": "Pm-3m", "share_of_atoms": 0.6, "formation_energy_eV_per_atom": -0.515, "structure_is_from": "the Materials Project"}, {"formula": "MnPt6Zn", "space_group": "P4/mmm", "share_of_atoms": 0.4, "formation_energy_eV_per_atom": -0.447, "structure_is_from": "Alexandria"}], "energy_above_that_mixture_meV_per_atom": 0}, "notes_on_the_results": {"notes": ["The relaxed crystal is itself among the listed phases, one built by analogy with a form of Mn₄Ni₁₅Zn."]}, "run_times": {"relaxation_and_ground_state": ["The learned potential PET-OMat, first guess at the structure, which DFT may not use (20 atoms): 8 s on 4 vCPUs (AMD EPYC).", "Our DFT code, r²SCAN single point (20 atoms, 32 k-points, spin-polarised): 46 s on 4 vCPUs (Intel Xeon).", "Our DFT code, r²SCAN single point, 31 runs (spin-polarised): from 11 s (20 atoms, 128 k-points, light settings) to 2.4 min (40 atoms, 392 k-points) on 16 vCPUs, summing to 23 min.", "Our DFT code, r²SCAN relaxation, 3 runs (spin-polarised): from 30 s (20 atoms, 128 k-points, 5 steps) to 3.4 min (20 atoms, 784 k-points, 4 steps) on 16 vCPUs, summing to 5.9 min.", "Our DFT code, r²SCAN single point with band energies (20 atoms, 784 k-points, bands at 96 k-points, spin-polarised): 72 s on 16 vCPUs (AMD EPYC).", "Our DFT code, r²SCAN single point with density of states (20 atoms, 98 k-points, 784-point k-mesh for the density of states, spin-polarised): 23 s on 16 vCPUs (AMD EPYC).", "Our DFT code, r²SCAN+SOC single point with density of states (20 atoms, 98 k-points, 784-point k-mesh for the density of states): 4.6 min on 16 vCPUs (Intel Xeon).", "Together these used 9.4 vCPU-hours."]}}